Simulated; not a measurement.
{"formula": "K6Cl5F", "space_group": "C2/m", "property": "electric field gradients and quadrupole couplings", "method": {"name": "r²SCAN+rVV10", "program": "dft", "known_error": "In our tests on 74 crystals, 83 quadrupole couplings of various elements lay typically 10% from the measured ones, and within 25% four times in five, though small ones can be far off."}, "notes": ["The gradients are for atoms at rest. Vzz is the tensor's principal value of largest size. A coupling is the size of eQVzz/h, for the isotope's tabulated quadrupole moment Q (Stone, IAEA, INDC(NDS)-0833, 2021). A site's number counts its element's sites in the structure's order.", "The remaining notes are on the crystal's structure and ground state.", "The gap of a halide in r²SCAN+rVV10 is typically 25 to 35% too narrow, by our tests."], "structure": {"cell": {"a": 7.468, "b": 12.922, "c": 7.446, "beta": 109.62}, "sites": [["K", "4i", 0.2722, 0, 0.7347], ["K", "8j", 0.2332, 0.3453, 0.736], ["Cl", "2a", 0, 0, 0], ["Cl", "4g", 0, 0.3279, 0], ["Cl", "4h", 0, 0.166, 0.5], ["F", "2d", 0, 0.5, 0.5]], "relaxed_in": "r²SCAN+rVV10", "starting_structure": "a calculated one from the Alexandria database"}, "values": {"sites": {"K1": {"Vzz_1e21_V_per_m2": 0.73, "asymmetry": 0.5, "isotope": "39K", "quadrupole_coupling_size_MHz": 1.07, "highest_NQR_line_MHz": 0.555}, "K2": {"Vzz_1e21_V_per_m2": 0.77, "asymmetry": 0.29, "isotope": "39K", "quadrupole_coupling_size_MHz": 1.12, "highest_NQR_line_MHz": 0.57}, "Cl1": {"Vzz_1e21_V_per_m2": -1.31, "asymmetry": 0.33, "Vzz_axis": "along b", "isotope": "35Cl", "quadrupole_coupling_size_MHz": 2.59, "highest_NQR_line_MHz": 1.32}, "Cl2": {"Vzz_1e21_V_per_m2": -0.81, "asymmetry": 0.28, "Vzz_axis": "along a", "isotope": "35Cl", "quadrupole_coupling_size_MHz": 1.6, "highest_NQR_line_MHz": 0.812}, "Cl3": {"Vzz_1e21_V_per_m2": -0.91, "asymmetry": 0.04, "Vzz_axis": "at 55° to its shortest bond (to K)", "isotope": "35Cl", "quadrupole_coupling_size_MHz": 1.81, "highest_NQR_line_MHz": 0.903}, "F": {"Vzz_1e21_V_per_m2": 0.057, "asymmetry": 0.51}}}, "ground_state": {"method": "r²SCAN+rVV10", "program": "dft", "energy_above_hull_meV_per_atom": 30, "magnetic_order": "none"}, "notes_on_the_results": {"notes": ["By Löwdin's projections, Cl1's p orbital along the axis of Vzz holds 1.94 electrons, and the two across it 1.93 each on average; Cl2's p orbital along the axis of Vzz holds 1.94 electrons, and the two across it 1.93 each on average; Cl3's p orbital along the axis of Vzz holds 1.94 electrons, and the two across it 1.93 each on average. These counts move charge from anions to cations, so they compare only between sites with like neighbours, and to about 0.03 electron. In our tests an imbalance of under 0.2 electron followed the gradient poorly."]}, "run_times": {"this_property": ["r²SCAN+rVV10 single point with electric field gradients (12 atoms, 5×5×5 k-mesh): 8 s on 16 vCPUs (Intel Xeon).", "r²SCAN+rVV10 single point (12 atoms, 5×5×5 k-mesh): 19 s on 16 vCPUs (Intel Xeon).", "Together these used 7.2 vCPU-minutes."]}}